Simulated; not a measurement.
{"series": "Wet etching by HF, with 3 further water molecules: Si–GeH₃, with F or GeH₃ on the centre", "what_changes": "the number of GeH₃ groups on the centre", "about": "These values are gathered from the members' own records, and the series may have further members that aren't given here. A pair of members is compared in the methods that have both. The methods disagree on it if two put it in opposite orders, each by more than any stated margin, and it's otherwise too close to tell if one is within that margin. Signs are counted likewise. A percentage is null where the mean size is within the margin. Agreement between methods doesn't show that they're right.", "quantities": [{"quantity": "the free-energy barrier at 25 °C, in kJ/mol, as the largest rise from the separate reactants, their complex or an intermediate", "methods_and_checks": ["Each cluster is a free molecule, whose name gives the bond that breaks after a dash, or as atoms 1 and 2 of its SMILES, and one step's rate isn't a film's etch rate. The functionals' values are def2-TZVPD single points by PySCF 2.15.1, in SMD water unless another continuum is named, on B3LYP-D4's structures, which a learned potential proposed, and with B3LYP-D4's vibrations. Any CCSD(T) is Psi4 1.11's DLPNO, with MP2's correction to the basis limit and ωB97M-V's solvation. The separate reactants are the cluster alone, and the etchant with its waters, each at 1 mol/L but for water, which is pure. Every method's barrier is along the path whose top is the lowest found by ωB97M-V, though it may start from a minimum beside that path, and every method's highest free energy is on that same path, which needn't be the lowest by the other methods. These calculations missed their check against measurements. ωB97M-V's barriers are 13 kJ/mol (17%) off on average for molecules in water, and order 49 of 53 clearly different pairs rightly, but its differences are about as far off as the measured ones are large. Against films' etch rates it's 27 kJ/mol (30%) off for Si, Ge and their compounds, and 44 (54%) too low for metals' oxides. It orders only 24 of 35 clear pairs of films rightly, and wrongly makes nitride faster than silica in dilute HF, and Ge slower than Si in H₂O₂."], "members": [{"member": "SiF₃–GeH₃", "note": "Associative. Its record lists a doubt.", "ωB97M-V": 87.7, "PBE0-D3(BJ)": 92.6, "r²SCAN-D4": 77.9, "LC-ωPBE-D3(BJ)": 108.8, "CCSD(T)": 93.4, "ωB97M-V in C-PCM": 95.6}, {"member": "Si(GeH₃)F₂–GeH₃", "note": "Associative.", "ωB97M-V": 62.0, "PBE0-D3(BJ)": 66.1, "r²SCAN-D4": 56.3, "LC-ωPBE-D3(BJ)": 80.9, "ωB97M-V in C-PCM": 76.2}, {"member": "Si(GeH₃)₂F–GeH₃", "note": "Associative.", "ωB97M-V": 77.3, "PBE0-D3(BJ)": 85.3, "r²SCAN-D4": 76.8, "LC-ωPBE-D3(BJ)": 95.2, "ωB97M-V in C-PCM": 92.3}, {"member": "Si(GeH₃)₃–GeH₃", "note": "Associative. Its record lists a doubt.", "ωB97M-V": 123.2, "PBE0-D3(BJ)": 131.9, "r²SCAN-D4": 125.3, "LC-ωPBE-D3(BJ)": 144.1, "ωB97M-V in C-PCM": 143.8}], "agreement": {"margin": 4.0, "all methods": {"on_each_member's_sign": {"agree": 4, "disagree": 0}, "on_each_pair's_order": {"agree": 5, "disagree": 0, "too_close_to_tell": 1}}, "PBE0-D3(BJ) against ωB97M-V": {"on_each_member's_sign": {"agree": 4, "disagree": 0}, "on_each_pair's_order": {"agree": 6, "disagree": 0}, "mean_difference": 6.42, "mean_absolute_difference_as_percent_of_the_mean_size": 7.3, "mean_absolute_difference_in_changes_between_members_as_percent_of_their_mean_size": 8.7}, "r²SCAN-D4 against ωB97M-V": {"on_each_member's_sign": {"agree": 4, "disagree": 0}, "on_each_pair's_order": {"agree": 5, "disagree": 0, "too_close_to_tell": 1}, "mean_difference": -3.48, "mean_absolute_difference_as_percent_of_the_mean_size": 5.2, "mean_absolute_difference_in_changes_between_members_as_percent_of_their_mean_size": 21.1}, "LC-ωPBE-D3(BJ) against ωB97M-V": {"on_each_member's_sign": {"agree": 4, "disagree": 0}, "on_each_pair's_order": {"agree": 6, "disagree": 0}, "mean_difference": 19.7, "mean_absolute_difference_as_percent_of_the_mean_size": 22.5, "mean_absolute_difference_in_changes_between_members_as_percent_of_their_mean_size": 6.0}, "ωB97M-V in C-PCM against ωB97M-V": {"on_each_member's_sign": {"agree": 4, "disagree": 0}, "on_each_pair's_order": {"agree": 5, "disagree": 0, "too_close_to_tell": 1}, "mean_difference": 14.4, "mean_absolute_difference_as_percent_of_the_mean_size": 16.5, "mean_absolute_difference_in_changes_between_members_as_percent_of_their_mean_size": 20.1}}}, {"quantity": "the path's highest free energy above the separate reactants at 25 °C, in kJ/mol", "methods_and_checks": ["Each cluster is a free molecule, whose name gives the bond that breaks after a dash, or as atoms 1 and 2 of its SMILES, and one step's rate isn't a film's etch rate. The functionals' values are def2-TZVPD single points by PySCF 2.15.1, in SMD water unless another continuum is named, on B3LYP-D4's structures, which a learned potential proposed, and with B3LYP-D4's vibrations. Any CCSD(T) is Psi4 1.11's DLPNO, with MP2's correction to the basis limit and ωB97M-V's solvation. The separate reactants are the cluster alone, and the etchant with its waters, each at 1 mol/L but for water, which is pure. Every method's barrier is along the path whose top is the lowest found by ωB97M-V, though it may start from a minimum beside that path, and every method's highest free energy is on that same path, which needn't be the lowest by the other methods. These calculations missed their check against measurements. ωB97M-V's barriers are 13 kJ/mol (17%) off on average for molecules in water, and order 49 of 53 clearly different pairs rightly, but its differences are about as far off as the measured ones are large. Against films' etch rates it's 27 kJ/mol (30%) off for Si, Ge and their compounds, and 44 (54%) too low for metals' oxides. It orders only 24 of 35 clear pairs of films rightly, and wrongly makes nitride faster than silica in dilute HF, and Ge slower than Si in H₂O₂."], "members": [{"member": "SiF₃–GeH₃", "ωB97M-V": 87.7, "PBE0-D3(BJ)": 92.6, "r²SCAN-D4": 77.9, "LC-ωPBE-D3(BJ)": 108.8, "CCSD(T)": 93.4, "ωB97M-V in C-PCM": 95.6}, {"member": "Si(GeH₃)F₂–GeH₃", "ωB97M-V": 62.0, "PBE0-D3(BJ)": 66.1, "r²SCAN-D4": 56.3, "LC-ωPBE-D3(BJ)": 80.9, "ωB97M-V in C-PCM": 76.2}, {"member": "Si(GeH₃)₂F–GeH₃", "ωB97M-V": 77.3, "PBE0-D3(BJ)": 85.3, "r²SCAN-D4": 76.8, "LC-ωPBE-D3(BJ)": 95.2, "ωB97M-V in C-PCM": 92.3}, {"member": "Si(GeH₃)₃–GeH₃", "ωB97M-V": 123.2, "PBE0-D3(BJ)": 131.9, "r²SCAN-D4": 125.3, "LC-ωPBE-D3(BJ)": 144.1, "ωB97M-V in C-PCM": 143.8}], "agreement": {"margin": 4.0, "all methods": {"on_each_member's_sign": {"agree": 4, "disagree": 0}, "on_each_pair's_order": {"agree": 5, "disagree": 0, "too_close_to_tell": 1}}, "PBE0-D3(BJ) against ωB97M-V": {"on_each_member's_sign": {"agree": 4, "disagree": 0}, "on_each_pair's_order": {"agree": 6, "disagree": 0}, "mean_difference": 6.42, "mean_absolute_difference_as_percent_of_the_mean_size": 7.3, "mean_absolute_difference_in_changes_between_members_as_percent_of_their_mean_size": 8.7}, "r²SCAN-D4 against ωB97M-V": {"on_each_member's_sign": {"agree": 4, "disagree": 0}, "on_each_pair's_order": {"agree": 5, "disagree": 0, "too_close_to_tell": 1}, "mean_difference": -3.48, "mean_absolute_difference_as_percent_of_the_mean_size": 5.2, "mean_absolute_difference_in_changes_between_members_as_percent_of_their_mean_size": 21.1}, "LC-ωPBE-D3(BJ) against ωB97M-V": {"on_each_member's_sign": {"agree": 4, "disagree": 0}, "on_each_pair's_order": {"agree": 6, "disagree": 0}, "mean_difference": 19.7, "mean_absolute_difference_as_percent_of_the_mean_size": 22.5, "mean_absolute_difference_in_changes_between_members_as_percent_of_their_mean_size": 6.0}, "ωB97M-V in C-PCM against ωB97M-V": {"on_each_member's_sign": {"agree": 4, "disagree": 0}, "on_each_pair's_order": {"agree": 5, "disagree": 0, "too_close_to_tell": 1}, "mean_difference": 14.4, "mean_absolute_difference_as_percent_of_the_mean_size": 16.5, "mean_absolute_difference_in_changes_between_members_as_percent_of_their_mean_size": 20.1}}}, {"quantity": "the free energy of the whole reaction with the neutral reagent, between separate molecules with no explicit water at 25 °C, in kJ/mol", "methods_and_checks": ["Each cluster is a free molecule, whose name gives the bond that breaks after a dash, or as atoms 1 and 2 of its SMILES, and one step's rate isn't a film's etch rate. The functionals' values are def2-TZVPD single points by PySCF 2.15.1, in SMD water unless another continuum is named, on B3LYP-D4's structures, which a learned potential proposed, and with B3LYP-D4's vibrations. Any CCSD(T) is Psi4 1.11's DLPNO, with MP2's correction to the basis limit and ωB97M-V's solvation. The separate reactants are the cluster alone, and the etchant with its waters, each at 1 mol/L but for water, which is pure.", "Against eight measured equilibria, ωB97M-V's net reactions are 28 kJ/mol (109%) too favourable for the four in which HF replaces a borate's OH, and 6 (47%) off on average for the rest.", "Against the NBS tables (Wagman et al., J. Phys. Chem. Ref. Data 11, Suppl. 2, 1982), ωB97M-V in SMD hydrates a lone HF 14 kJ/mol (43%) too weakly, and a water 4 kJ/mol (16%) too strongly, which by itself makes the side with HF too high."], "members": [{"member": "SiF₃–GeH₃", "ωB97M-V": -112.9, "PBE0-D3(BJ)": -99.6, "r²SCAN-D4": -118.3, "LC-ωPBE-D3(BJ)": -102.7, "CCSD(T)": -116.9, "ωB97M-V in C-PCM": -119.3}, {"member": "Si(GeH₃)F₂–GeH₃", "ωB97M-V": -140.5, "PBE0-D3(BJ)": -122.6, "r²SCAN-D4": -139.1, "LC-ωPBE-D3(BJ)": -129.9, "CCSD(T)": -137.9, "ωB97M-V in C-PCM": -141.5}, {"member": "Si(GeH₃)₂F–GeH₃", "ωB97M-V": -117.3, "PBE0-D3(BJ)": -97.6, "r²SCAN-D4": -114.2, "LC-ωPBE-D3(BJ)": -105.8, "CCSD(T)": -111.4, "ωB97M-V in C-PCM": -117.3}, {"member": "Si(GeH₃)₃–GeH₃", "ωB97M-V": -72.3, "PBE0-D3(BJ)": -52.2, "r²SCAN-D4": -69.0, "LC-ωPBE-D3(BJ)": -60.0, "CCSD(T)": -64.9, "ωB97M-V in C-PCM": -71.3}], "agreement": {"margin": 4.0, "all methods": {"on_each_member's_sign": {"agree": 4, "disagree": 0}, "on_each_pair's_order": {"agree": 5, "disagree": 1}}, "PBE0-D3(BJ) against ωB97M-V": {"on_each_member's_sign": {"agree": 4, "disagree": 0}, "on_each_pair's_order": {"agree": 5, "disagree": 0, "too_close_to_tell": 1}, "mean_difference": 17.8, "mean_absolute_difference_as_percent_of_the_mean_size": 16.0, "mean_absolute_difference_in_changes_between_members_as_percent_of_their_mean_size": 10.6}, "r²SCAN-D4 against ωB97M-V": {"on_each_member's_sign": {"agree": 4, "disagree": 0}, "on_each_pair's_order": {"agree": 5, "disagree": 1}, "mean_difference": 0.6, "mean_absolute_difference_as_percent_of_the_mean_size": 3.0, "mean_absolute_difference_in_changes_between_members_as_percent_of_their_mean_size": 13.3}, "LC-ωPBE-D3(BJ) against ωB97M-V": {"on_each_member's_sign": {"agree": 4, "disagree": 0}, "on_each_pair's_order": {"agree": 5, "disagree": 0, "too_close_to_tell": 1}, "mean_difference": 11.1, "mean_absolute_difference_as_percent_of_the_mean_size": 10.1, "mean_absolute_difference_in_changes_between_members_as_percent_of_their_mean_size": 3.4}, "CCSD(T) against ωB97M-V": {"on_each_member's_sign": {"agree": 4, "disagree": 0}, "on_each_pair's_order": {"agree": 5, "disagree": 1}, "mean_difference": 2.97, "mean_absolute_difference_as_percent_of_the_mean_size": 4.5, "mean_absolute_difference_in_changes_between_members_as_percent_of_their_mean_size": 17.9}, "ωB97M-V in C-PCM against ωB97M-V": {"on_each_member's_sign": {"agree": 4, "disagree": 0}, "on_each_pair's_order": {"agree": 5, "disagree": 0, "too_close_to_tell": 1}, "mean_difference": -1.6, "mean_absolute_difference_as_percent_of_the_mean_size": 1.9, "mean_absolute_difference_in_changes_between_members_as_percent_of_their_mean_size": 11.1}}}]}